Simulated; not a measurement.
{"material": "amorphous Ge₄₈Te₃₇S₁₅", "nominal_atomic_percent": {"Ge": 48.0, "S": 15.0, "Te": 37.0}, "how_its_cells_were_made": "A learned potential (a NEP) cooled 6 melts of about 100 atoms (starting temperature 1200 K) at 0.7 K/ps, under 0.3 GPa, and another, PET-MAD, annealed them. VASP, in r²SCAN+rVV10 without spin, then relaxed each glass's atoms and volume at 0 K. The melts were cooled under a load, which was chosen to bring six trial glasses near their measured densities. So fast a quench leaves more disorder than a real glass has, and the composition may really crystallise or unmix.", "cell": "Number 2 of 6. One cell's values scatter about the glass's.", "atoms_in_the_cell": {"Ge": 48, "S": 15, "Te": 37}, "structure": {"method": "A learned potential's quench, last relaxed in r²SCAN+rVV10 by our DFT code.", "cubic_cell_side_angstrom": 14.078, "positions_angstrom": {"Ge": [[8.46, 9.62, 7.13], [4.16, 0.25, 6.33], [12.63, 12.38, 11.17], [6.95, 5.3, 13.73], [11.07, 5.29, 11.96], [5.24, 5.73, 11.87], [8.75, 13.31, 12.37], [3.23, 1.63, 11.18], [4.31, 11.21, 4.17], [8.98, 8.85, 1.67], [2.56, 2.73, 7.42], [12.66, 0.89, 3.61], [4.33, 9.82, 13.07], [11.25, 11.68, 0.86], [2.85, 8.34, 10.12], [5.02, 11.55, 1.72], [7.27, 0.16, 5.3], [9.91, 4.88, 2.33], [6.36, 0.05, 9.62], [8.06, 6.45, 1.58], [5.27, 4.93, 9.36], [7.61, 7.4, 4.74], [2.04, 13.93, 2.96], [8.82, 3.68, 5.77], [1.1, 11.25, 0.19], [11.12, 9.14, 10.61], [1.36, 5.07, 10.19], [13.95, 0.78, 0.34], [8.4, 6.63, 9.46], [11.71, 6.45, 7.73], [2.07, 6.42, 6.87], [3.01, 12.29, 10.64], [7.74, 12.51, 1.61], [1.26, 4.06, 13.65], [10.16, 10.98, 4.51], [10.17, 12.22, 9.12], [2.58, 3.54, 3.63], [0.27, 7.95, 13.58], [7.91, 3.42, 10.62], [0.71, 12.75, 7.82], [5.81, 3.48, 3.38], [13.73, 4.73, 1.32], [5.37, 0.59, 13.68], [11.46, 0.38, 6.97], [0.61, 8.68, 8.38], [2.88, 7.49, 2.11], [11.91, 10.74, 7.54], [0.97, 10.13, 4.03]], "S": [[3.7, 6.73, 8.6], [2.25, 12.16, 4.62], [3.32, 0.08, 9.39], [9.53, 13.36, 7.17], [2.17, 9.86, 12.58], [9.92, 7.98, 8.23], [13.78, 10.83, 9.01], [13.93, 13.32, 2.16], [7.72, 0.34, 0.15], [3.36, 3.55, 9.7], [5.65, 1.6, 11.46], [1.05, 8.91, 1.62], [3.01, 12.38, 1.03], [4.88, 9.23, 1.06], [6.38, 6.47, 3.12]], "Te": [[1.0, 13.33, 12.17], [6.18, 1.77, 7.42], [3.29, 8.77, 4.68], [11.34, 9.17, 2.79], [2.8, 6.14, 13.06], [6.41, 7.76, 6.94], [13.01, 7.19, 10.09], [2.27, 2.02, 0.84], [9.98, 6.11, 4.84], [13.95, 3.29, 11.6], [5.31, 12.09, 12.13], [7.66, 9.89, 3.72], [5.51, 8.31, 11.26], [10.05, 13.29, 2.96], [8.92, 0.95, 10.26], [12.88, 12.54, 5.69], [12.15, 2.62, 1.49], [12.05, 6.46, 0.41], [0.96, 1.71, 4.9], [9.44, 7.49, 11.94], [13.03, 0.53, 9.06], [0.36, 4.37, 7.73], [11.29, 13.9, 13.09], [0.75, 5.6, 3.51], [5.83, 12.01, 6.25], [9.01, 3.74, 13.15], [7.99, 10.76, 9.49], [5.08, 0.72, 3.68], [12.61, 9.96, 12.84], [9.96, 4.43, 9.09], [5.31, 3.56, 0.71], [13.0, 8.62, 6.18], [3.42, 10.59, 8.68], [11.41, 2.73, 5.78], [8.79, 10.67, 13.82], [3.89, 4.62, 5.95], [8.41, 2.74, 3.18]]}}, "density": {"method": "The volume that VASP's r²SCAN+rVV10 gave after the learned potential's quench.", "known_error": "It was about 4% under the measured density in 32 chalcogenide glasses and films.", "g_per_cm3": 5.17}, "thermal_conductivity": {"method": "Calculated by the harmonic theory of Allen and Feldman, in r²SCAN+rVV10 without spin, by our plane-wave PAW DFT code. That relaxed the cell's atoms again at its volume, to 0.003 eV/Å, and found its force constants by perturbation theory, at 300 eV and Γ. They were interpolated to 4×4×4 wavevectors, with the long-ranged forces of the Born charges. A mode's diffusivity sums its couplings to the others by the heat flux, and we gave that sum's delta function a Gaussian's standard deviation of 0.38 meV, which is four spacings of the lower half of the modes. The modes have Bose–Einstein statistics, and the structure is frozen at every temperature. Anharmonicity, the long free paths of sound waves, any electrons' heat and a film's interfaces are left out.", "known_error": "It usually reads low, and it failed its check on changes. For about 35 chalcogenide glasses and films at room temperature, it gave a median of about 0.75 of the measured value, and 0.6 to 1.15 for eight in ten. Most bulk selenides read about 0.7, as did Ge₂Sb₂Te₅, the best-measured film, while one laboratory's films and two Te-rich glasses mostly read high. It followed the changes among bulk Ge–Ga–Se glasses, but among like tellurides it did worse than assuming none. Other temperatures are unchecked, and many such glasses soften or crystallise below 600 K.", "at_300_k_w_per_m_k": 0.178, "along_x_y_and_z_at_300_k_w_per_m_k": [0.165, 0.185, 0.184], "by_temperature_w_per_m_k": {"100 K": 0.161, "150 K": 0.171, "200 K": 0.175, "250 K": 0.177, "300 K": 0.178, "400 K": 0.179, "500 K": 0.18, "600 K": 0.18}}, "dielectric_response": {"method": "Perturbation theory in r²SCAN+rVV10 by our DFT code, on one shifted k-point, with the ions' part from the harmonic modes at Γ. One soft mode can dominate that part in a cell.", "known_error": "These weren't checked against measurements, and defect levels in a quenched cell's gap can inflate them. In 99 chalcogenide cells the electronic constant was a median 6% above that of a method in VASP, and the static one 9%. In this cell, the program warned that the k-points may be too few for this response.", "electronic_dielectric_constant": 19.1, "static_dielectric_constant": 41.0, "mean_born_charges_e": {"Ge": 2.54, "S": -2.92, "Te": -2.11}}, "run_times": ["r²SCAN+rVV10 relaxation, perturbation theory with a field and Allen–Feldman sums in our DFT code (100 atoms): 880 s on 16 vCPUs (AMD EPYC)."]}